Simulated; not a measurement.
{"formula": "TlPuCl6", "space_group": "R-3", "property": "orbital make-up of the electronic states", "method": {"name": "r²SCAN+U (U = 1 eV on Pu), with Löwdin's projections of the states", "program": "dft", "known_error": "We haven't tested it with a U on an f shell, and without a U another choice of orbitals often changes a share by 10 to 60% of itself, and typically moves a centre by 0.1 eV, or by 0.3 for an early metal's d and 0.7 for a metal's p."}, "notes": ["The DFT code projects the states on free atoms' orbitals, made orthogonal by Löwdin's method, and our own script averages over energy, so counts and shares are approximate.", "A shell's centre is the mean energy of the middle 80% of its filled states, over all its element's atoms, and its marks are the means around their 10% and 90% points. Its count includes its share of the bonds, so a formally empty shell has one too.", "Energies are from the valence-band top, and states are counted down to −12 eV, or −17 for Tl 6s, Tl 6p, Pu 6d and Cl 3p. A shell may have gaps between its marks, so its centre is a mean and needn't be a level. Weight in a distant band can pull a mark far out, and the centre too.", "The U lowers the filled states of the shell that it acts on and raises the empty ones, so these figures depend on its size.", "In reality the 5f states of Pu are much changed by spin–orbit coupling and by correlation, which are left out, so their figures are only a rough guide.", "The shares of the highest filled and the lowest empty state are means over any states that are degenerate with them. Those within 0.3 eV can differ, since a flatter band nearby can outweigh that state.", "The rest of the states lies in shells that aren't named, such as most elements' outer s, or in no orbital, as between the atoms. Most metals' empty p shells aren't projected on, so their neighbours' counts and shares take in part of that weight.", "The d shell of Pu is wide enough to take in part of the neighbours' states, so its weight in the filled states can be too high.", "These states are calculated without spin–orbit coupling, which would split Tl 6p.", "The remaining notes are on the crystal's structure and ground state.", "r²SCAN+U can choose the wrong magnetic order, or give one to a crystal that really has none."], "caution": "The crystal's structure or ground state is in some doubt; see the notes after the results.", "structure": {"cell": {"a": 6.842, "c": 19.193}, "sites": [["Tl", "3a", 0, 0, 0], ["Pu", "3b", 0, 0, 0.5], ["Cl", "18f", 0.0085, 0.3957, 0.0909]], "relaxed_in": "r²SCAN+U (U = 1 eV on Pu)", "starting_structure": "a calculated one from the Alexandria database"}, "values": {"filled_shells": {"Tl 6s": {"electrons_per_atom": 1.9, "centre_eV": -2.68, "lower_mark_eV": -4.0, "upper_mark_eV": -0.2}, "Tl 6p": {"electrons_per_atom": 0.6, "centre_eV": null, "lower_mark_eV": null, "upper_mark_eV": -1.0}, "Pu 6d": {"electrons_per_atom": 2.4, "centre_eV": null, "lower_mark_eV": null, "upper_mark_eV": -1.8}, "Pu 5f": {"electrons_per_atom": 4.8, "centre_eV": -1.96, "lower_mark_eV": -2.5, "upper_mark_eV": -0.8}, "Cl 3p": {"electrons_per_atom": 5.2, "centre_eV": -1.58, "lower_mark_eV": -2.8, "upper_mark_eV": -0.5}}, "shares_within_0.3_eV_of_the_valence_band_top_percent": {"Cl 3p": 68, "Tl 6s": 22, "Pu 5f": 7, "Pu 6d": 1, "the rest": 2}, "shares_within_0.3_eV_of_the_conduction_band_bottom_percent": {"Pu 5f": 69, "Cl 3p": 28, "Tl 6s": 1, "Tl 6p": 1, "the rest": 2}, "shares_of_the_highest_filled_state_percent": {"Cl 3p": 73, "Tl 6s": 23, "the rest": 4}, "shares_of_the_lowest_empty_state_percent": {"Pu 5f": 67, "Cl 3p": 27, "Tl 6p": 3, "the rest": 3}, "other_spins_edge_below_the_valence_band_top_eV": 0.06, "other_spins_edge_above_the_conduction_band_bottom_eV": 0.95, "top_and_bottom_have_opposite_spins": false}, "ground_state": {"method": "r²SCAN+U", "program": "dft", "energy_above_hull_meV_per_atom": 127, "magnetic_order": "ferromagnetic"}, "notes_on_the_results": {"notes": ["Part of Tl 6p lies far down, among the s bands, which pull its lower mark down to −13.7 eV, and can pull its centre too, which comes out at −4.39 eV, so neither is given as a value.", "Part of Pu 6d lies far down, among the s bands, which pull its lower mark down to −14.0 eV, and can pull its centre too, which comes out at −5.09 eV, so neither is given as a value.", "The remaining notes are on the crystal's structure and ground state.", "The ground state's moments on plutonium are the spins alone, without the orbital moments that spin–orbit coupling brings. The real moments on plutonium, and their order, may be quite different, or they may vanish.", "The electrons with a U may settle in several states, and this is the lowest that a search found in this cell."]}, "run_times": {"this_property": ["r²SCAN+U single point with density of states (8 atoms, 5×5×5 k-mesh, 10×10×10 k-mesh for the density of states, spin-polarised): 29 s on 16 vCPUs (AMD EPYC)."]}}